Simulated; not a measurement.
{"formula": "IrO2", "space_group": "Pa-3", "property": "thermal expansion", "method": {"name": "the quasi-harmonic approximation to first order (Grüneisen's relation), by finite displacements in r²SCAN", "program": "The DFT code for the forces and stresses, with our own scripts for the phonons and their sums", "known_error": "In our test of r²SCAN on 24 metals, mostly elements, the mean coefficient near 300 K was typically 10% from the measured one, and nine in ten were within 27%."}, "notes": ["The phonons are frozen waves at one special wavevector, in a supercell of 48 atoms, with the crystal pulled and pushed by up to 0.8%.", "The modes and the stiffness are kept as at 0 K, so above 300 K a real crystal's coefficient usually rises further than these do.", "The full quasi-harmonic approximation, which lets the crystal soften as it swells and here, as a simplification, takes each frequency as a straight line in the strain, is no surer than the first order.", "The listed modes are at the volume of 0 K, and their Grüneisen parameters are for pressure from all sides. A single mode's is less sure than a group's, above all at a low frequency.", "Left out are defects, melting and other changes of phase, and any anharmonicity beyond the modes' shift with strain.", "The spins are held in their order of 0 K at every temperature, so the change of volume as that order is lost, as in Invar, is left out too, as is their heat capacity.", "In our test of r²SCAN on magnetic metals, the mean coefficient was 1% too high for Fe, 18% too high for Co, 19% too low for Ni (against values from memory), and 2.4 times the measured one for Cr, which is near its Néel point.", "A mean coefficient is over the directions, and at one temperature unless a range is named. The bulk moduli are Reuss's bound. Those at 0 and 300 K are the static lattice's at those temperatures' volumes, so they have only the softening that comes from swelling. The modes are grouped by frequency, and their Grüneisen parameters are weighted by heat capacity. Those, the thermal pressures and any compliances are at the volume of 0 K with zero-point motion, and the mean coefficient is the thermal pressure over three times the modulus there.", "Wavevectors q are in the reciprocal axes of the conventional cell.", "The values leave out spin–orbit coupling.", "The remaining notes are on the crystal's structure and ground state.", "A real form can lie above another if it is made at high pressure or temperature. DFT can also misrank two forms, as r²SCAN puts rutile above anatase, and hcp Co above bcc.", "Without a U, r²SCAN can turn an insulating oxide or halide with moments into a metal.", "r²SCAN can give a metal moments that are too large, or that the real one lacks, and can choose the wrong order."], "caution": "The crystal's structure or ground state is in some doubt; see the notes after the results.", "values": {"mean_linear_expansion_at_300_K_1e-6_per_K": 3.9, "mean_linear_expansion_by_temperature_1e-6_per_K": {"100 K": 1.1, "200 K": 2.7, "300 K": 3.9, "400 K": 4.6, "500 K": 5.0, "700 K": 5.3, "1000 K": 5.5, "1300 K": 5.5}, "mean_linear_expansion_from_300_to_1000_K_1e-6_per_K": 5.1, "fully_quasi_harmonic_expansion_at_300_K_1e-6_per_K": 3.9, "electrons_part_of_expansion_1e-6_per_K": -0.1, "mean_gruneisen_parameter_at_300_K": 1.2, "mean_frequency_by_third_of_the_modes_cm-1": {"lowest": 181, "middle": 461, "highest": 645}, "gruneisen_parameter_by_third_of_the_modes": {"lowest": 1.2, "middle": 1.1, "highest": 1.8}, "part_of_mean_expansion_by_third_of_the_modes_1e-6_per_K": {"lowest": 1.7, "middle": 1.1, "highest": 1.3}, "thermal_pressure_at_300_K_MPa_per_K": 3.6, "zero_point_swelling_percent_of_volume": 0.63, "volume_at_300_K_Å3_per_atom": 9.79, "density_at_300_K_g_per_cm3": 12.68, "static_bulk_modulus_GPa": 321, "bulk_modulus_at_0_K_GPa": 313, "bulk_modulus_at_300_K_GPa": 311, "heat_capacity_at_constant_pressure_at_300_K_J_per_K_mol_atoms": 17.9, "specific_heat_at_300_K_J_per_g_K": 0.239, "electrons_part_of_heat_capacity_J_per_K_mol_atoms": 0.4, "calculated_wavevectors": [{"at": "q = (1/4, 1/4, 1/4)", "modes_as_cm-1_and_gruneisen_parameter": [[101, 0.8], [101, 0.8], [173, 1.01], [173, 1.03], [173, 1.03], [175, 1.56], [186, 1.12], [186, 1.12], [190, 1.18], [237, 1.55], [237, 1.55], [243, 1.53], [333, 0.47], [362, 0.53], [362, 0.53], [369, 0.58], [426, 0.91], [431, 1.01], [431, 1.01], [450, 1.04], [584, 2.06], [584, 2.06], [600, 1.9], [600, 1.9], [604, 1.88], [618, 1.91], [618, 1.91], [624, 1.82], [638, 1.75], [638, 1.75], [641, 1.77], [665, 1.64], [670, 1.68], [670, 1.68], [678, 1.66], [678, 1.66]]}]}, "measured": ["Measured on IrO2 (tetragonal, P42/mnm): density 11.7 g/cm³ (298 K).", "Measured on IrO2 (tetragonal, P42/mnm): density 11.66 g/cm³.", "Measured on IrO2 (P42/mnm): heat capacity 57.3 J/(mol K), or 19.1 J/(K·mol of atoms) (298 K).", "Measured on IrO2 (P42/mnm): heat capacity 57.32 J/(mol K) (298 K).", "Measured on IrO2 (P42/mnm): linear thermal expansion coefficient 3.8 10⁻⁶/K (in the basal plane, 300 K).", "Measured on IrO2 (P42/mnm): linear thermal expansion coefficient 1.7 10⁻⁶/K (along c, 300 K).", "Measured on IrO2 (P42/mnm): volume 10.68 Å³/atom (diffraction)."], "structure": {"cell": {"a": 4.884}, "sites": [["Ir", "4a", 0, 0, 0], ["O", "8c", 0.3494, 0.3494, 0.3494]], "relaxed_in": "r²SCAN", "starting_structure": "a calculated one from the Materials Project"}, "ground_state": {"method": "r²SCAN", "program": "dft", "energy_above_hull_meV_per_atom": 82, "magnetic_order": "ferromagnetic"}, "notes_on_the_results": {"notes": ["As a check, a set that samples the zone more coarsely (one special wavevector, in a supercell of 24 atoms) gives a mean coefficient of 3.8 × 10⁻⁶/K and a mean Grüneisen parameter of 1.17, both at 300 K. Both sets were chosen by the learned potential PET-OMat, which gives 5.5 × 10⁻⁶/K for the mean coefficient at 300 K, on a structure that the potential relaxed and DFT didn't.", "In the coarser set of wavevectors, the Grüneisen parameters of the groups of modes differ by up to 0.04, and their mean frequencies by up to 1%.", "No mode at these wavevectors has a negative Grüneisen parameter.", "In DFT the crystal has no imaginary mode at the wavevectors that were calculated for these numbers, near the volume that zero-point motion gives it. The electrons are smeared by 0.25 eV, which can hide an instability that comes from states near the Fermi level. The crystal is stable throughout the zone in the learned potential PET-OMat, on a structure that the potential relaxed and DFT didn't.", "A separate calculation of its harmonic spectrum, by frozen waves, found no imaginary mode at its own wavevectors.", "The remaining notes are on the crystal's structure and ground state.", "The crystal lies 82 meV per atom above another structure of this formula, a measured one (COD 2101854) in space group P4_2/mnm.", "Spin–orbit coupling takes the ground state's density of states at the Fermi level from 0.48 to 0.60 per eV per atom."]}, "run_times": {"this_property": ["The learned potential PET-OMat, relaxation, and quasi-harmonic phonons in supercells (12-atom unit cell): 78 s on 4 vCPUs (AMD EPYC).", "r²SCAN single point, 8 runs (12 atoms, 500 k-points, spin-polarised): 17 to 26 s each on 4 vCPUs (AMD EPYC), summing to 2.8 min.", "r²SCAN single point, 22 runs (spin-polarised): from 37 s (24 atoms, 120 k-points) to 2.4 min (48 atoms, 75 k-points) on 16 vCPUs (AMD EPYC), summing to 30 min.", "Together these used 8.3 vCPU-hours."]}}